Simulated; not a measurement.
{"formula": "Ti2Cu3", "space_group": "P4/nmm", "property": "vacancy", "of": {"defect": "Cu vacancy", "site": ["Cu", "2c", 0.25, 0.25, 0.4556], "charge": 0}, "method": {"name": "r²SCAN supercell, relaxed in a fixed cell", "program": "dft", "known_error": "In 25 pure metals the vacancy's energy was 0.3 eV from the measured one on average and up to 1.1 eV off; no alloy or metallic compound was checked, and of magnetic compounds only two oxides, whose O vacancies were 0.3 and 0.9 eV too high."}, "notes": ["It is in an antiferromagnetic supercell of 160 atoms that repeats every 8.8 Å.", "In the compound the chemical potential of Cu is at most its element's, and wherever it is lower, the vacancy costs less by as much.", "An element's sites are numbered in the order in which the structure lists them.", "The remaining notes are on the crystal's structure and ground state.", "r²SCAN can give a metal moments that are too large, or that the real one lacks, and can choose the wrong order."], "caution": "The crystal's structure or ground state is in some doubt; see the notes after the results.", "structure": {"origin_choice": 2, "cell": {"a": 3.119, "c": 13.921}, "sites": [["Ti", "2c", 0.25, 0.25, 0.0609], ["Ti", "2c", 0.25, 0.25, 0.6459], ["Cu", "2c", 0.25, 0.25, 0.2549], ["Cu", "2c", 0.25, 0.25, 0.4556], ["Cu", "2c", 0.25, 0.25, 0.8357]], "relaxed_in": "r²SCAN", "starting_structure": "a measured one from the Crystallography Open Database"}, "values": {"formation_energy_with_its_atom_put_in_its_element_eV": 1.34, "the_same_with_no_atom_moved_eV": 1.5, "element_as": "fcc Cu (space group Fm-3m)", "change_of_net_moment_muB": 0.1}, "ground_state": {"method": "r²SCAN", "program": "dft", "energy_above_hull_meV_per_atom": 2, "magnetic_order": "antiferromagnetic"}, "notes_on_the_results": {"notes": ["Of the sites that DFT relaxed, the cheapest is Cu2.", "Relaxing moves the nearest atoms: 5 Cu by 0.02 Å inwards on average; 5 Ti by 0.09 Å inwards on average.", "A learned potential (PET-OMat) gave DFT its first guesses, and found no other low minimum by pushing the atoms around this vacancy. Also relaxed: Cu1, 0.02 eV higher (its largest move is Ti's 0.10 Å); Cu3, 0.06 eV higher (its largest move is Ti's 0.07 Å).", "The remaining notes are on the crystal's structure and ground state.", "Learned potentials relaxed some other structures of this formula and put them higher, and DFT didn't calculate them, so one may still be lower."]}, "run_times": {"this_property": ["Choice of a supercell: 2 s on 16 vCPUs (AMD EPYC).", "The learned potential PET-OMat, relaxations of a supercell with a vacancy (159 atoms, 3 defect positions): 1.7 min on 16 vCPUs (AMD EPYC).", "r²SCAN relaxation in a fixed cell, 4 runs (9 k-points, spin-polarised, 4 steps): from 3.2 min to 5.0 min (both of those: 159 atoms) on 16 vCPUs (AMD EPYC), summing to 15 min.", "r²SCAN single point, 4 runs (spin-polarised): from 27 s (20 atoms, 800 k-points) to 3.4 min (159 atoms, 9 k-points) on 16 vCPUs (AMD EPYC), summing to 9.8 min.", "r²SCAN single point (20 atoms, 72 k-points, spin-polarised): 21 s on 4 vCPUs (AMD EPYC).", "r²SCAN single point, 3 runs (159 atoms, 100 k-points, spin-polarised): 22 to 24 min each on 32 vCPUs (Intel Xeon), summing to 70 min.", "Together these used 44 vCPU-hours.", "Its runs, timed or not, include those on the perfect crystal, but not any shared ones behind its element's energy."]}}